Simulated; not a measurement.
{"formula": "Hf2Se3S", "space_group": "P-3m1", "property": "lattice thermal conductivity", "of": {"temperature_K": 300}, "method": {"name": "the phonons' Boltzmann equation with three-phonon, four-phonon and isotope scattering, and wave-like tunnelling between branches, on forces from r²SCAN+rVV10", "program": "The DFT code, phono3py 4.13 and FourPhonon 1.3, with our own scripts for the force constants", "known_error": "In our test of r²SCAN+rVV10 near 300 K on 14 crystals of layers or chains, and none of molecules, it was typically a factor of 1.4 from the measured value, and mostly too high."}, "notes": ["Se and S are ordered here on sites with like surroundings, over which a real sample may mix them at random. The conductivity is the ordered model's. Scattering by disorder is left out, so the disordered alloy's may be several times lower, above all where it mixes unlike masses.", "The conductivity is a mean over directions, for the perfect lattice as it is at 0 K, whether or not that survives to this temperature.", "The force constants were fitted to the forces in 90 randomly displaced supercells, with Born charges found by perturbation theory with r²SCAN.", "Across weak bonds the value is the least sure: in three layered crystals, other random supercells moved it by 11 to 24%, and the ratio of the best direction to the worst by up to 37%.", "The strongest bonds set the cubic forces' share, which says little of a loosely held atom.", "The carriers' medians are weighted by the heat that each mode carries, and that of the free path needn't be the product of the other two. These medians follow whichever modes still carry the heat, so more scattering can raise them.", "The carriers' speed along a direction is only its part that way, and the figures that name no direction are of the mean.", "Branches are counted from the lowest at each wavevector.", "The phonons' mesh has 729 wavevectors, and a listed mode's share of the heat is that of all its equivalent wavevectors together. The modes nearest Γ also stand for the longer waves that the mesh misses, so their shares, and those of the lowest frequencies, depend on the mesh.", "Tunnelling between branches is in the conductivity, and is left out of the shares of the heat and of the medians.", "An element's sites are numbered in the order in which the structure lists them.", "Wavevectors q are in the reciprocal axes of the conventional cell.", "The values leave out spin–orbit coupling.", "The remaining notes are on the crystal's structure and ground state.", "With spin–orbit coupling a gap in r²SCAN+rVV10 is usually too narrow, so it needn't be nearer the real one than the gap without."], "caution": "The crystal's structure or ground state is in some doubt; see the notes after the results.", "values": {"conductivity_W_per_m_K": 7.8, "conductivity_by_axis_W_per_m_K": {"a": 10, "b": 10, "c": 2.3}, "isotopically_pure_conductivity_W_per_m_K": 7.8, "conductivity_in_100_nm_grains_W_per_m_K": 3.9, "conductivity_by_axis_within_one_100_nm_grain_W_per_m_K": {"a": 5.4, "b": 5.4, "c": 0.95}, "frequency_below_which_heat_is_carried_in_100_nm_grains_cm-1": {"50%": 50, "90%": 105}, "percent_of_heat_by_the_lowest_three_branches_in_100_nm_grains": 53, "lattice_thermal_diffusivity_mm2_per_s": 4.9, "isochoric_heat_capacity_MJ_per_m3_K": 1.59, "heat_carriers": {"median_free_path_nm": 99, "median_speed_km_per_s": 2.6, "median_lifetime_ps": 35, "percent_of_heat_capacity_that_carries_half_the_heat": 1.2}, "heat_carriers_along_the_best_direction": {"median_speed_km_per_s": 2.2, "median_lifetime_ps": 30, "percent_of_heat_capacity_that_carries_half_the_heat": 0.65}, "heat_carriers_along_the_worst_direction": {"median_speed_km_per_s": 1.2, "median_lifetime_ps": 88, "percent_of_heat_capacity_that_carries_half_the_heat": 0.23}, "frequency_below_which_heat_is_carried_cm-1": {"50%": 31, "90%": 91}, "percent_of_heat_by_frequency_cm-1": {"0 to 20": 14, "20 to 40": 43, "40 to 60": 15, "60 to 80": 12, "80 to 100": 9, "100 to 120": 4, "over 120": 3}, "percent_of_heat_by_branch": {"1": 19, "2": 18, "3": 34, "4": 0, "5": 0, "6": 6, "7 to 36": 23}, "modes_that_carry_the_most_heat": [{"branch": 3, "at": "q = (1/9, 0, 0)", "equivalent_wavevectors": 6, "frequency_cm-1": 25, "speed_km_per_s": 4.2, "lifetime_ps": 150, "percent_of_heat": 7.1}, {"branch": 3, "at": "q = (1/9, 0, 1/9)", "equivalent_wavevectors": 6, "frequency_cm-1": 25, "speed_km_per_s": 4.0, "lifetime_ps": 180, "percent_of_heat": 7.0}, {"branch": 3, "at": "q = (0, 1/9, 1/9)", "equivalent_wavevectors": 6, "frequency_cm-1": 27, "speed_km_per_s": 4.0, "lifetime_ps": 110, "percent_of_heat": 4.1}, {"branch": 2, "at": "q = (1/9, 0, 0)", "equivalent_wavevectors": 6, "frequency_cm-1": 16, "speed_km_per_s": 2.6, "lifetime_ps": 140, "percent_of_heat": 2.4}, {"branch": 2, "at": "q = (0, 1/9, 1/9)", "equivalent_wavevectors": 6, "frequency_cm-1": 16, "speed_km_per_s": 2.3, "lifetime_ps": 160, "percent_of_heat": 2.1}, {"branch": 3, "at": "q = (1/9, 1/9, 1/9)", "equivalent_wavevectors": 12, "frequency_cm-1": 43, "speed_km_per_s": 3.8, "lifetime_ps": 31, "percent_of_heat": 1.8}, {"branch": 3, "at": "q = (1/9, 0, 2/9)", "equivalent_wavevectors": 6, "frequency_cm-1": 29, "speed_km_per_s": 2.8, "lifetime_ps": 92, "percent_of_heat": 1.6}, {"branch": 3, "at": "q = (1/9, 1/9, 2/9)", "equivalent_wavevectors": 12, "frequency_cm-1": 44, "speed_km_per_s": 3.5, "lifetime_ps": 30, "percent_of_heat": 1.4}], "heat_capacity_weighted_anharmonic_linewidth_percent_of_frequency": 2.9, "cubic_forces_at_classical_thermal_displacements_percent_of_harmonic": 17, "four_phonon_percent_of_heat_carrying_phonons_scattering": 6, "tunnelling_percent_of_conductivity": 3}, "structure": {"cell": {"a": 7.438, "c": 6.157}, "sites": [["Hf", "1a", 0, 0, 0], ["Hf", "3e", 0.5, 0, 0], ["Se", "6i", 0.1664, 0.8336, 0.2564], ["S", "2d", "1/3", "2/3", 0.7757]], "relaxed_in": "r²SCAN+rVV10", "starting_structure": "a calculated one from the Alexandria database"}, "ground_state": {"method": "r²SCAN+rVV10", "program": "dft", "energy_above_hull_meV_per_atom": 3, "magnetic_order": "none"}, "notes_on_the_results": {"notes": ["The conductivity would be 8% higher without four-phonon scattering, and 4% lower in the relaxation-time approximation.", "Our own correction for the longest sound waves, which phono3py's mesh samples poorly, gives 11% of the conductivity.", "The grains' walls are taken to scatter every phonon. The conductivity in grains includes 0.21 W/(m K) of tunnelling, which was calculated again with the walls' scattering added to the modes' widths. The values by axis within one grain include tunnelling.", "By the fitted force constants, the lowest optical mode at Γ is 59 cm⁻¹, moving the atoms mostly along c, with 85% of its kinetic energy on Hf (85% on Hf2) and 13% on Se; and the lowest mode of the waves that double the cell, at A, is 21 cm⁻¹, moving the atoms mostly perpendicular to c, with 61% of its kinetic energy on Hf (45% on Hf2 and 16% on Hf1) and 35% on Se. Under 40 cm⁻¹ the fit can be off by tens of cm⁻¹, and can hide a weak instability. A mode can be low because its atoms are heavy, so these shares needn't show which atom is held most loosely.", "A separate calculation of its harmonic spectrum, by frozen waves, found no imaginary mode at its own wavevectors.", "The remaining notes are on the crystal's structure and ground state.", "At its size, the gap in r²SCAN+rVV10 is typically 20 to 40% too narrow, by our tests, and can be under half the real one."]}, "run_times": {"this_property": ["Drawing of randomly displaced supercells: 2 s on 4 vCPUs (AMD EPYC).", "r²SCAN+rVV10 single point, 94 runs: from 13 s (36 atoms, 9 k-points) to 49 s (60 atoms, 12 k-points) on 16 vCPUs, summing to 36 min.", "r²SCAN DFPT permittivity and Born charges with their ground state (12 atoms, 5×5×5 k-mesh, 252-point k-mesh for the density and further k-points of its own for the field's response): 99 s on 16 vCPUs (AMD EPYC).", "phono3py and FourPhonon, phonon Boltzmann transport with three-phonon scattering and randomly sampled four-phonon processes, after a fit of force constants to given forces (12 atoms, 729 three-phonon q-points): 6.3 min on 16 vCPUs (AMD EPYC).", "Together these used 12 vCPU-hours."]}}